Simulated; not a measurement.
{"formula": "AuBi2Te", "space_group": "R-3m", "property": "orbital make-up of the electronic states", "method": {"name": "r²SCAN+rVV10, with Löwdin's projections of the states", "program": "our DFT code", "known_error": "In our tests on 61 crystals, our DFT code and VASP agreed within 0.05 eV on a centre and 1 point on a share nine times in ten, but another choice of orbitals often changes a share by 10 to 60% of itself, and typically moves a centre by 0.1 eV, or by 0.3 for an early metal's d and 0.7 for a metal's p."}, "notes": ["Our DFT code projects the states on free atoms' orbitals, made orthogonal by Löwdin's method, and our own script averages over energy, so counts and shares are approximate.", "A shell's centre is the mean energy of the middle 80% of its filled states, over all its element's atoms, and its marks are the means around their 10% and 90% points. Its count includes its share of the bonds, so a formally empty shell has one too.", "Energies are from the Fermi level, and states are counted down to −12 eV, or −17 for Bi 6s, Bi 6p, Te 5s and Te 5p. A shell may have gaps between its marks, so its centre is a mean and needn't be a level. Weight in a distant band can pull a mark far out, and the centre too.", "Densities of states are of both spins, and are converged to about 5%, except beside narrow peaks and in dips. Those at the Fermi level are averaged over about 0.1 eV, so beside a steep edge they take in its tail.", "The rest of the states lies in shells that aren't named, such as most elements' outer s, or in no orbital, as between the atoms. Most metals' empty p shells aren't projected on, so their neighbours' counts and shares take in part of that weight.", "These states are calculated without spin–orbit coupling, which would split Au 5d, Bi 6p and Te 5p."], "values": {"filled_shells": {"Au 5d": {"electrons_per_atom": 9.6, "centre_eV": -4.97, "lower_mark_eV": -5.6, "upper_mark_eV": -3.8}, "Bi 6s": {"electrons_per_atom": 1.9, "centre_eV": -11.03, "lower_mark_eV": -12.6, "upper_mark_eV": -5.1}, "Bi 6p": {"electrons_per_atom": 3.1, "centre_eV": -3.27, "lower_mark_eV": -6.9, "upper_mark_eV": -0.5}, "Te 5s": {"electrons_per_atom": 1.9, "centre_eV": -11.3, "lower_mark_eV": -13.0, "upper_mark_eV": -7.6}, "Te 5p": {"electrons_per_atom": 4.2, "centre_eV": -2.89, "lower_mark_eV": -6.2, "upper_mark_eV": -1.0}}, "states_at_the_fermi_level_per_eV_per_atom": 0.54, "mean_states_per_eV_per_atom_in_ranges_from_the_fermi_level": {"−1.5 to 0 eV": 0.46, "−0.3 to 0 eV": 0.51, "0 to 0.3 eV": 0.57, "0 to 1.5 eV": 0.49}, "shares_at_the_fermi_level_percent": {"Bi 6p": 61, "Te 5p": 23, "Au 5d": 4, "Bi 6s": 2, "Te 5s": 2, "the rest": 8}, "states_at_the_fermi_level_per_eV_per_atom_of_its_element": {"Au 5d": 0.081, "Bi 6s": 0.022, "Bi 6p": 0.66, "Te 5s": 0.035, "Te 5p": 0.51}}, "structure": {"cell": {"a": 4.259, "c": 21.869}, "sites": [["Au", "3a", 0, 0, 0], ["Bi", "6c", 0, 0, 0.2634], ["Te", "3b", 0, 0, 0.5]], "relaxed_in": "r²SCAN+rVV10", "starting_structure": "a calculated one from the Alexandria database"}, "ground_state": {"method": "r²SCAN+rVV10", "program": "our DFT code", "energy_above_hull_meV_per_atom": 59, "magnetic_order": "none"}, "notes_on_the_results": {"notes": ["Within 1.5 eV of the Fermi level the density of states, per eV and atom and averaged over about 0.1 eV, is highest (0.62) at +0.55 eV. Within 1.5 eV of the Fermi level it is lowest (0.26) at +1.40 eV."]}, "run_times": {"this_property": ["Our DFT code, r²SCAN+rVV10 single point with density of states (4 atoms, 10×10×10 k-mesh, 18×18×18 k-mesh for the density of states): 17 s on 16 vCPUs (AMD EPYC)."]}}